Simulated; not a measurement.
{"formula": "La3AuSiS7", "space_group": "P6_3", "property": "surface energy and band edges", "of": {"face": "(1 1 -2 0)", "termination": "La, with S at 0.21 Å, La at 0.39 Å and 2 S at 0.66 Å beneath it as cut"}, "method": {"name": "r²SCAN on a slab, with HSE06 for the band edges that are marked so", "program": "dft", "known_error": "In our tests on ten faces, ionisation energies were on average 0.4 eV off in HSE06 and 0.8 in r²SCAN, and up to 1.1 and 1.7 too low (MgO), and seven faces' affinities 0.3 and 0.4 eV off on average, and up to 0.9 and 1.2; the surface energy is untested."}, "notes": ["The band edges are the crystal's own, and leave out the face's states in the gap.", "The slab is bare and stoichiometric. A learned potential (PET-OMat) chose its cut and starting positions, from which r²SCAN relaxed it, with its middle held. A reconstruction may have been missed.", "The remaining notes are on the crystal's structure and ground state.", "The gap in r²SCAN is typically 20 to 30% too narrow, by our tests.", "With spin–orbit coupling a gap in r²SCAN is usually too narrow, so it needn't be nearer the real one than the gap without."], "caution": "Some of these results are doubtful; see the notes after them.", "structure": {"cell": {"a": 10.446, "c": 5.874}, "sites": [["La", "6c", 0.1219, 0.3585, 0], ["Au", "2a", 0, 0, 0.0223], ["Si", "2b", "1/3", "2/3", 0.4115], ["S", "2b", "1/3", "2/3", 0.7702], ["S", "6c", 0.0879, 0.2636, 0.512], ["S", "6c", 0.1183, 0.5915, 0.2712]], "relaxed_in": "r²SCAN", "starting_structure": "a guess, made by putting other elements into another crystal's structure, and relaxing or resizing it with learned potentials", "slab": {"atoms": 72, "thickness_A": 15.7, "surface_cell": {"a": 5.87, "b": 18.09, "gamma": 90.0}}}, "values": {"surface_energy_J_per_m2": 0.83, "ionisation_energy_eV": 4.18, "electron_affinity_eV": 2.19, "ionisation_energy_hse06_eV": 4.59, "electron_affinity_hse06_eV": 2.0, "gap_at_face_eV": 1.12, "filled_surface_states_above_valence_top_eV": 0.52, "empty_surface_states_below_conduction_bottom_eV": 0.34, "tensile_surface_stress_averaged_over_directions_N_per_m": 0.6, "outer_atoms_move_out_from_slab_middle_A": {"La": -0.3}}, "ground_state": {"method": "r²SCAN", "program": "dft", "energy_above_hull_meV_per_atom": 0, "magnetic_order": "none"}, "notes_on_the_results": {"notes": ["Relaxing moves Au atoms by up to 1.1 Å, so the values are of a face that has rearranged, and may no longer end as it was cut.", "The cut breaks 15.1 La–S (2.92 to 3.15 Å) bonds per nm², besides 1.9 La–Au (3.30 Å) contacts, for the two new faces together.", "The values leave out spin–orbit coupling, which takes the crystal's gap from 1.99 to 1.87 eV, and can move both band edges.", "Another cut of this face gives 0.83 J/m²."]}, "run_times": {"this_property": ["The learned potential PET-OMat, first guess at the structure, which DFT may not use (24 atoms): 10 s on 4 vCPUs (AMD EPYC).", "The learned potential PET-OMat, screening and relaxations of candidate slabs, 5 runs (at most 128 atoms): from 54 s (1 face) to 5.5 min (13 faces) on 16 vCPUs, summing to 11 min.", "r²SCAN relaxation in a fixed cell, 8 runs (cell with vacuum): from 35 s (48 atoms, 6 k-points, 5 steps) to 1.8 min (72 atoms, 3 k-points, 10 steps) on 16 vCPUs (Intel Xeon), summing to 8.6 min.", "r²SCAN single point, 26 runs: from 17 s (48 atoms, 3 k-points, cell with vacuum) to 17 min (120 atoms, 25 k-points, cell with vacuum) on 16 vCPUs (Intel Xeon), summing to 76 min.", "r²SCAN single point, 5 runs (24 atoms): from 21 s (20 k-points) to 67 s (28 k-points) on 4 vCPUs (Intel Xeon), summing to 4.3 min.", "r²SCAN single point with band energies, 4 runs (72 atoms, 8 k-points, cell with vacuum): from 2.5 min to 3.3 min (both of those: bands at 18 k-points) on 16 vCPUs (Intel Xeon), summing to 11 min.", "r²SCAN single point with band energies, 2 runs (24 atoms, bands at 1 k-point): 28 s (16 k-points) and 45 s (36 k-points) on 4 vCPUs (Intel Xeon).", "HSE06 single point (24 atoms, 36 k-points): 45 s on 32 vCPUs (Intel Xeon).", "HSE06 single point, 4 runs (48 atoms, cell with vacuum): from 3.1 min (6 k-points) to 3.7 min (3 k-points) on 16 vCPUs (Intel Xeon), summing to 14 min.", "Together these used 33 vCPU-hours.", "These runs were for 10 cuts of its faces together."]}}